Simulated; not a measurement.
{"formula": "HfNbNi14", "space_group": "P4/mmm", "property": "orbital make-up of the electronic states", "method": {"name": "r²SCAN, with Löwdin's projections of the states", "program": "our DFT code", "known_error": "In our tests on 61 crystals, our DFT code and VASP agreed within 0.05 eV on a centre and 1 point on a share nine times in ten, but another choice of orbitals often changes a share by 10 to 60% of itself, and typically moves a centre by 0.1 eV, or by 0.3 for an early metal's d and 0.7 for a metal's p."}, "notes": ["Our DFT code projects the states on free atoms' orbitals, made orthogonal by Löwdin's method, and our own script averages over energy, so counts and shares are approximate.", "A shell's centre is the mean energy of the middle 80% of its filled states, over all its element's atoms, and its marks are the means around their 10% and 90% points. Its count includes its share of the bonds, so a formally empty shell has one too.", "Energies are from the Fermi level, and states are counted down to −12 eV, or −17 for Hf 5d and Nb 4d. A shell may have gaps between its marks, so its centre is a mean and needn't be a level. Weight in a distant band can pull a mark far out, and the centre too.", "Densities of states are of both spins, and are converged to about 5%, except beside narrow peaks and in dips. Those at the Fermi level are averaged over about 0.1 eV, so beside a steep edge they take in its tail.", "The rest of the states lies in shells that aren't named, such as most elements' outer s, or in no orbital, as between the atoms. Most metals' empty p shells aren't projected on, so their neighbours' counts and shares take in part of that weight.", "These states are calculated without spin–orbit coupling, which would split Hf 5d.", "The remaining notes are on the crystal's structure and ground state.", "r²SCAN can give a metal moments that are too large, or that the real one lacks, and can choose the wrong order."], "caution": "The crystal's structure or ground state is in some doubt; see the notes after the results.", "values": {"filled_shells": {"Hf 5d": {"electrons_per_atom": 3.3, "centre_eV": -3.38, "lower_mark_eV": -5.2, "upper_mark_eV": -1.2}, "Nb 4d": {"electrons_per_atom": 4.4, "centre_eV": -3.46, "lower_mark_eV": -5.2, "upper_mark_eV": -1.1}, "Ni 3d": {"electrons_per_atom": 8.8, "centre_eV": -2.21, "lower_mark_eV": -4.1, "upper_mark_eV": -0.7}}, "states_at_the_fermi_level_per_eV_per_atom": 0.69, "mean_states_per_eV_per_atom_in_ranges_from_the_fermi_level": {"−1.5 to 0 eV": 1.71, "−0.3 to 0 eV": 0.78, "0 to 0.3 eV": 0.86, "0 to 1.5 eV": 0.7}, "shares_at_the_fermi_level_percent": {"Ni 3d": 89, "Nb 4d": 3, "Hf 5d": 1, "the rest": 7}, "states_at_the_fermi_level_per_eV_per_atom_of_its_element": {"Hf 5d": 0.15, "Nb 4d": 0.36, "Ni 3d": 0.7}}, "structure": {"cell": {"a": 5.087, "c": 7.09}, "sites": [["Hf", "1a", 0, 0, 0], ["Nb", "1c", 0.5, 0.5, 0], ["Ni", "1b", 0, 0, 0.5], ["Ni", "1d", 0.5, 0.5, 0.5], ["Ni", "2e", 0, 0.5, 0.5], ["Ni", "2f", 0, 0.5, 0], ["Ni", "8r", 0.2525, 0.2525, 0.2628]], "relaxed_in": "r²SCAN", "starting_structure": "a calculated one from the Alexandria database"}, "ground_state": {"method": "r²SCAN", "program": "our DFT code", "energy_above_hull_meV_per_atom": 50, "magnetic_order": "ferromagnetic"}, "notes_on_the_results": {"notes": ["Within 1.5 eV of the Fermi level the density of states, per eV and atom and averaged over about 0.1 eV, is highest (2.73) at the lower end of that range. Within 1.5 eV of the Fermi level it is lowest (0.44) at +0.55 eV.", "The remaining notes are on the crystal's structure and ground state.", "A distortion to a lower symmetry shifts atoms by up to 0.01 Å, which is averaged out in the structure that is given."]}, "run_times": {"this_property": ["Our DFT code, r²SCAN single point with density of states (16 atoms, 245 k-points, 1,690-point k-mesh for the density of states, spin-polarised): 2.6 min on 16 vCPUs (Intel Xeon)."]}}